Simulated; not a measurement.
{"formula": "Rb4CaPu3O12", "space_group": "Im-3m", "property": "relaxed structure and formation energy", "method": {"name": "r²SCAN+U (U = 1 eV on Pu)", "program": "dft", "known_error": "On 18 oxides and halides of Np and Pu in our tests, each left out of the fit of its elements' energies, it missed measured formation enthalpies by 0.04 eV per atom on average, but, partly against estimated enthalpies, it put some halides 0.05 to 0.27 too low."}, "notes": ["A learned potential took the relaxation's first steps, and DFT finished it. No distortion of lower symmetry was looked for, except any that an order of spins or orbitals brings, so the crystal may be unstable against one.", "The values with spin–orbit coupling rest on a further run, with no atom moved and the spins started along c. All the others leave it out.", "The hull is built from a list of measured and predicted phases of these elements, in the same method. Most of those were relaxed by a learned potential and then loosely by DFT, which in a few left the potential's cell as it was.", "The energies of the metals with a U, and of O₂, F₂ and Cl₂, each have a shift that is fitted to measured formation enthalpies.", "The density takes Pu's mass number as 244.", "A label such as O1 counts that element's sites, in the structure's order.", "The formation energy is relative to bcc Rb, fcc Ca, Pu's fitted energy and O₂'s fitted energy.", "Our list of phases has no other structure of this formula, so none was compared.", "The moments on plutonium are the spins alone, without the orbital moment, which opposes the spin and is usually as large or larger. The real moments on plutonium, and their order, may be quite different, or they may vanish.", "Plutonium has no stable isotope, so this crystal is radioactive.", "The formation energy isn't corrected for spin–orbit coupling.", "In our tests on NpO₂ and PuO₂, the gap in r²SCAN+U was 0.9 to 1.4 eV too narrow (against the measured gaps in McCleskey et al., J. Appl. Phys. 113, 013515, 2013).", "r²SCAN+U can choose the wrong magnetic order, or give one to a crystal that really has none."], "caution": "Some of these results are doubtful; see the notes after them.", "values": {"formation_energy_eV_per_atom": -2.613, "energy_above_hull_meV_per_atom": 0, "band_gap_eV": 1.03, "density_g_per_cm3": 6.78, "volume_Å3_per_atom": 15.99, "magnetic_order": "ferromagnetic", "kind_of_order_is_decided_in_this_method": true, "net_moment_μB_per_formula_unit": 6.0, "band_gap_with_spin_orbit_eV": 0.96, "dimensions_of_bonding": 3, "is_polar": false, "nearest_neighbours_Å": {"Pu–O": 1.92, "Ca–O": 2.38, "Rb–O": 3.05}, "neighbours": {"Rb": "12 O (6 at 3.05 and 6 at 3.06 Å) [RbO₁₂ cuboctahedron]", "Ca": "6 O at 2.38 Å [CaO₆ octahedron]", "Pu": "6 O (2 at 1.92 and 4 at 2.15 Å) [PuO₆ octahedron, uneven bonds]", "O1": "2 Pu at 2.15 Å (180° apart) and 4 Rb at 3.05 Å", "O2": "1 Pu at 1.92 Å, 1 Ca at 2.38 Å and 4 Rb at 3.06 Å"}, "shortest_distances_of_other_pairs_Å": {"Rb–Ca": 3.73, "Rb–Pu": 3.73}, "lowest_mixture_of_other_formulas": [{"formula": "Rb2PuO4", "space_group": "I4/mmm", "share_of_atoms": 0.467, "formation_energy_eV_per_atom": -2.441, "structure_is_from": "the Materials Project"}, {"formula": "Rb2Pu2O7", "space_group": "P-1", "share_of_atoms": 0.367, "formation_energy_eV_per_atom": -2.572, "structure_is_by_analogy": true}, {"formula": "Ca3PuO6", "space_group": "R-3", "share_of_atoms": 0.167, "formation_energy_eV_per_atom": -3.153, "structure_is_by_analogy": true}], "energy_above_that_mixture_meV_per_atom": -5}, "structure": {"cell": {"a": 8.617}, "sites": [["Rb", "8c", 0.25, 0.25, 0.25], ["Ca", "2a", 0, 0, 0], ["Pu", "6b", 0, 0.5, 0.5], ["O", "12d", 0.25, 0, 0.5], ["O", "12e", 0.2767, 0, 0]], "relaxed_in": "r²SCAN+U (U = 1 eV on Pu)", "before_relaxation": {"source": "a calculated one from the Alexandria database", "space_group": "Im-3m", "cell": {"a": 8.677}, "sites": [["Rb", "8c", 0.25, 0.25, 0.25], ["Ca", "2a", 0, 0, 0], ["Pu", "6b", 0, 0.5, 0.5], ["O", "12d", 0.25, 0, 0.5], ["O", "12e", 0.2762, 0, 0]]}}, "notes_on_the_results": {"notes": ["Through its 6 O, Ca shares corners with 6 Pu. Through its 6 O, Pu shares corners with 2 Ca and 4 Pu (Pu–O–Pu 180°). That count leaves out Rb.", "The relaxed crystal is itself among the listed phases, one from Alexandria.", "An order of the f orbitals shifts atoms by up to 0.08 Å, which is averaged out in the structure that is given. Before that averaging, Pu has 6 O (2 at 1.92, 2 at 2.07 and 2 at 2.24 Å).", "Occupations of the f shells' natural orbitals, out of 1 for each spin, with U = 1 eV on Pu: Pu, majority 0.99, 0.97, 0.57, 0.40, 0.26, 0.24, 0.21 and minority 0.37, 0.26, 0.20, 0.16, 0.14, 0.08, 0.00. These 5f orbitals are found without spin–orbit coupling, which would mix them, so the real states are combinations of them.", "The electrons with a U may settle in several states, and this is the lowest that a search found in this cell. The orbitals with a U have less symmetry than the starting structure, and the atoms were free to follow.", "Whether the band gap is direct is left open, since the calculated cell is nearly 4 copies of a smaller one, whose bands it folds together."]}, "run_times": {"relaxation_and_ground_state": ["The learned potential PET-OMat, first guess at the structure, which DFT may not use (20 atoms): 10 s on 4 vCPUs (AMD EPYC).", "r²SCAN+U single point, 10 runs (20 atoms): from 18 s (3×3×3 k-mesh, light settings) to 1.9 min (32 k-points, spin-polarised, light settings) on 4 vCPUs (Intel Xeon), summing to 11 min.", "r²SCAN+U single point, 7 runs (spin-polarised): from 18 s (20 atoms, 3×3×3 k-mesh) to 3.5 min (80 atoms, 8 k-points, light settings) on 16 vCPUs, summing to 10 min.", "r²SCAN+U search for the lowest filling of the orbitals, 3 runs (20 atoms, 2×2×2 k-mesh, spin-polarised, light settings): 72 s to 15 min each on 4 vCPUs (Intel Xeon), summing to 18 min.", "r²SCAN+U relaxation, 7 runs (spin-polarised): from 53 s (20 atoms, 3×3×3 k-mesh, 6 steps) to 2.1 h (40 atoms, 128 k-points, 8 steps) on 16 vCPUs (Intel Xeon), summing to 3.0 h.", "r²SCAN+U relaxation (80 atoms, 64 k-points, spin-polarised, 8 steps): 69 min on 32 vCPUs (Intel Xeon).", "r²SCAN+U single point with band energies, 3 runs (20 atoms, spin-polarised): from 21 s (3×3×3 k-mesh, bands at 13 k-points) to 1.7 min (256 k-points, bands at 58 k-points) on 16 vCPUs (Intel Xeon), summing to 3.5 min.", "r²SCAN+U+SOC single point with band energies (20 atoms, 3×3×3 k-mesh, bands at 13 k-points): 7.9 min on 16 vCPUs (Intel Xeon).", "Together these used 92 vCPU-hours."]}}